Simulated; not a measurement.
{"formula": "HfSiO4", "space_group": "I4_1/amd", "property": "point defect", "of": {"defect": "O vacancy"}, "method": {"name": "DD-RSH-CAM supercell at one k-point, with the atoms relaxed from where r²SCAN left them after a search in PBEsol, and corrected for its size, with r²SCAN's changes of energy in a larger supercell of 252 atoms", "program": "VASP 6.6.1, with our DFT code for the band gap and the permittivities, and pydefect 0.10.1 for the correction", "known_error": "Seven anion vacancies' levels were 0.2 eV from measured ones on average; those tests had no larger supercell and no relaxation in the hybrid."}, "notes": ["The remaining notes are on the crystal's structure and ground state.", "The gap in r²SCAN is typically 20 to 30% too narrow, by our tests."], "caution": "Some of these results are doubtful; see the notes after them.", "values": {"host_band_gap_eV": 8.92, "stable_charges": null, "transition_levels": [{"charges": "+2/+1", "above_valence_band_eV": 4.08, "below_conduction_band_eV": 4.83}, {"charges": "+1/0", "above_valence_band_eV": 4.27, "below_conduction_band_eV": 4.65}, {"charges": "0/-2", "above_valence_band_eV": null, "below_conduction_band_eV": null}], "capture_of_a_carrier": {"charge_before": 1, "captures": "electron", "zero_phonon_line_eV": 4.65, "relaxation_energy_eV": 1.5, "mean_phonon_energy_meV": 71, "huang_rhys_factor": 21.1, "classical_barrier_to_nonradiative_capture_eV": 1.66, "emission_peak_if_radiative_eV": 3.15, "emission_width_at_300_K_eV": 0.82}}, "structure": {"origin_choice": 2, "cell": {"a": 6.582, "c": 5.971}, "sites": [["Hf", "4a", 0, 0.75, 0.125], ["Si", "4b", 0, 0.25, 0.375], ["O", "16h", 0, 0.0654, 0.1949]], "relaxed_in": "r²SCAN", "starting_structure": "a measured one from the Crystallography Open Database"}, "ground_state": {"method": "r²SCAN", "program": "our DFT code", "energy_above_hull_meV_per_atom": 0, "magnetic_order": "none"}, "notes_on_the_results": {"notes": ["Charges from +2 to −4 were calculated, in a supercell of 96 atoms whose images lie 11.1 Å apart. There, at one mean-value k-point, away from Γ, VASP relaxed 14 defect structures with PBEsol, and then, with r²SCAN, the best at each charge that the defect held. A relaxation stops, often at its first step in the second functional, once it is predicted to gain under 4 meV more in the first or 8 meV in the second, and that gain is counted. One that runs out of steps may have up to 50 meV left. The size correction (after Kumagai and Oba) uses a static permittivity of 11.6.", "VASP then relaxed the perfect cell and seven of the defect's structures in DD-RSH-CAM, on the same lattice. The perfect cell's atoms moved by up to 0.01 Å, which gained 0.12 eV, and the defect's structures were given the same moves beforehand. The valence-band top is the perfect cell's highest level, moved by r²SCAN's step from its k-point to the true top. The gap of 8.92 eV is DD-RSH-CAM's by our DFT code on r²SCAN's structure, less the 0.03 eV by which relaxing narrowed it at the cell's k-point. These values leave out spin–orbit coupling, which hardly changes the ground state's gap. DD-RSH-CAM's share of exact exchange falls from 100% at short range to 27% at long range, which is the inverse of the crystal's electronic permittivity, and is half way between at 0.3 Å. Where a band edge is made of d levels whose shell isn't full, DD-RSH-CAM's gap can be far too wide: by 1 to 3 eV in the monoxides from MnO to NiO (Liu et al., 2020, J. Phys.: Condens. Matter 32, 015502). In our tests it is 0.7 eV too wide in TiO₂, whose shell is empty, and in LiCoO₂, whose cobalt has no moment, it is 6.5 eV where HSE06 gives 4.2.", "The study in r²SCAN has these doubts. At a charge of −2, but for the move of the conduction-band bottom to HSE06's, electrons are bound hardly more deeply than in the perfect crystal, if at all, and may lie on the host. So that charge isn't counted. A charge more negative than −2 would be unusual for this defect, and isn't counted. Whether a charge more negative than 0 is stable isn't known, since that turns on an energy that this method can't give. The hybrid started only from its structures, so a level beside a charge of −2 and −3 isn't settled here either.", "With r²SCAN, VASP also relaxed the states that are stable or nearly so in a larger supercell, of 252 atoms whose images lie 14.5 Å apart, and corrected them likewise. That changed their energies by +0.05 eV at +2, 0.00 eV at +1, +0.01 eV at 0, +0.05 eV at −1, +0.12 eV at −2, +0.18 eV at −3 and +0.13 eV at −4. DD-RSH-CAM wasn't run in that cell, and its energies at those charges are given the same changes.", "As the Fermi level rises through the gap, the defect's charge seems to go from +2 to +1, then 0, then −2, then −3, then −4. (+2/+1) lies 4.08 eV above the valence-band top and 4.83 eV below the conduction-band bottom. (+1/0) lies 4.27 eV above the valence-band top and 4.65 eV below the conduction-band bottom. (0/−2) isn't settled, and came out 7.40 eV above the valence-band top and 1.52 eV below the conduction-band bottom. It takes more than one electron at once (negative U), and there the charge −1 lies 0.11 eV higher. (−2/−3) isn't settled, and came out 7.76 eV above the valence-band top and 1.16 eV below the conduction-band bottom. (−3/−4) isn't settled, and came out 8.20 eV above the valence-band top and 0.71 eV below the conduction-band bottom.", "Counting from the valence-band top, the study from r²SCAN's energies, in HSE06's gap of 7.2 eV, has (+2/+1) at 2.82 eV; (+1/0) at 3.07 eV; (0/−2) at 6.29 eV; (−2/−3) at 6.52 eV; (−3/−4) at 7.11 eV. That puts (+2/+1) 4.42 eV, (+1/0) 4.18 eV, (0/−2) 0.95 eV, (−2/−3) 0.73 eV and (−3/−4) 0.14 eV below HSE06's conduction-band bottom. Not all of that study's levels are settled.", "At a charge of +2, its nearest Si (at first 1.62 Å away) moves about 0.75 Å outwards. At a charge of +1, with one unpaired electron and 53% of the atoms' spin on one Si and one O, its nearest Si (at first 1.62 Å away) moves about 0.05 Å outwards. At a charge of 0, its nearest Si (at first 1.62 Å away) moves about 0.2 Å inwards. At a charge of −2, its nearest Si (at first 1.62 Å away) moves about 0.2 Å inwards. At a charge of −3, with one unpaired electron and 64% of the atoms' spin on one Hf, its nearest Si (at first 1.62 Å away) moves about 0.35 Å inwards.", "The defect's own relaxation in DD-RSH-CAM gained 0.06 eV at +2, 0.03 eV at +1, 0.02 eV at 0, 0.06 eV at −1, 0.08 eV at −2, 0.10 eV at −3 and 0.18 eV at −4.", "At a charge of +1 the defect can capture an electron from the conduction-band bottom, which frees 4.65 eV. The atoms then move, by 2.9 amu^½ Å in mass-weighted distance, and give 1.50 eV to phonons, so the emission peaks at 3.15 eV. Of that relaxation, 0.37 eV is the correction for the cell's size, mostly for the ions' polarisation beyond it. The motion and its forces are only those within the cell. By the forces that set off that motion, the phonons' mean energy is 71 meV, and so the Huang–Rhys factor is 21. That makes the band 0.77 eV wide at half its height in the cold, and 0.82 eV at 300 K. The two states' parabolas cross 1.7 eV up, which is the classical barrier to capture without light. Any error in DD-RSH-CAM's gap passes into these energies. Stiff modes rule the phonons' mean energy, so the Huang–Rhys factor is a lower bound. This hybrid's light wasn't checked against measurement.", "At a charge of −3 or −4 the defect has more electrons than its kind usually holds. The extra electrons may be trapped on the host's atoms beside it, and no run shows whether they would be lower if trapped far away.", "The charge +1 is stable by only 0.09 eV, which is within this method's error, so it may not be stable at all."]}, "run_times": {"this_property": ["Our DFT code, r²SCAN DFPT permittivity and Born charges with their ground state (12 atoms, 4×4×4 k-mesh, further k-points of its own for the field's response): 7 s on 4 vCPUs (AMD EPYC 9R45).", "Our DFT code, RPA@r²SCAN dielectric matrix at one q-point with its ground state (12 atoms, 4 k-points, 1,161 empty bands, 150 eV screening cutoff): 13 s on 16 vCPUs (AMD EPYC).", "Our DFT code, DD-RSH-CAM single point (12 atoms, 45 k-points): 21 s on 16 vCPUs (AMD EPYC).", "Our DFT code, DD-RSH-CAM's screened stand-in single point with band energies (12 atoms, 45 k-points, bands at 6 k-points): 49 s on 16 vCPUs (AMD EPYC).", "Our DFT code, r²SCAN single point (12 atoms, 4×4×4 k-mesh): 4 s on 4 vCPUs (AMD EPYC 9R45).", "Our DFT code, HSE06 single point with band energies (12 atoms, 45 k-points, bands at 6 k-points): 41 s on 16 vCPUs (AMD EPYC).", "Our DFT code, r²SCAN single point with band energies (12 atoms, 192 k-points, bands at 4 k-points): 10 s on 4 vCPUs (AMD EPYC).", "Our DFT code, r²SCAN DFPT Γ-point phonons, permittivity and Born charges with their ground state (12 atoms, 4×4×4 k-mesh, further k-points of its own for the field's response): 31 s on 4 vCPUs (AMD EPYC 9R45).", "pydefect, finite-size charge corrections, 32 runs: 2 to 4 s each on 4 vCPUs, summing to 80 s.", "Its runs, timed or not, include those on the perfect crystal, and the semilocal search for the defect's structures."]}}